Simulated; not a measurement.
{"formula": "TiCoCuSn", "space_group": "F-43m", "property": "magnetic ground state among collinear orders", "method": {"name": "r²SCAN", "program": "dft", "known_error": "On insulators without a U in our tests, it told rightly whether a magnet has a net moment or is an antiferromagnet in 124 of 135, missed measured ordered moments by 0.4 μB on average, and gave an order to 9 of 22 that really have none. Its competing phases and elements may have used any of our builds. Put on one zero, their energies agreed within 0.13 meV per atom in nine of ten, but about one magnetic run in fifty ended in another state."}, "notes": ["The moments are spins alone, and a site's is that within a sphere whose radius is about 0.4 of its atom's shortest bond.", "The values with spin–orbit coupling rest on a further run, with no atom moved and the spins started along c. All the others leave it out.", "r²SCAN puts the magnetic metals Cr, Fe and Co too low in energy beside many of their compounds, so one that has been made can seem unstable, most of all where that element is among its competing phases."], "caution": "Some of these results are doubtful; see the notes after them.", "structure": {"cell": {"a": 6.112}, "sites": [["Ti", "4a", 0, 0, 0], ["Co", "4c", 0.25, 0.25, 0.25], ["Cu", "4d", 0.75, 0.75, 0.75], ["Sn", "4b", 0.5, 0.5, 0.5]], "relaxed_in": "r²SCAN", "starting_structure": "a calculated one from the Open Quantum Materials Database"}, "values": {"magnetic_order": "antiferromagnetic", "kind_of_order_is_decided_in_this_method": true, "net_moment_μB_per_formula_unit": 0.0, "site_moments_μB": {"Ti": [0.04, -0.04], "Co": [0.9, -0.9]}, "with_spin_orbit": {"sizes_of_spin_moments_μB": {"Co": 0.88}}, "without_it_on_the_same_k_points": {"sizes_of_spin_moments_μB": {"Co": 0.88}}, "list_of_orders": [{"order": "the ground state's order (spins opposed in half of the Co–Co pairs at 4.32 Å)", "energy_meV_per_magnetic_atom": -31}, {"order": "no moments", "energy_meV_per_magnetic_atom": -1.9}, {"order": "parallel spins on Co (0.2 to 0.6 μB on Co)", "energy_meV_per_magnetic_atom": -1.4}, {"order": "Co opposed to Ti (spins opposed in all of the Co–Ti pairs at 2.64 Å and none of the Co–Co pairs at 4.32 Å) (0.3 μB on Ti and 0.5 μB on Co)", "energy_meV_per_magnetic_atom": 0}]}, "ground_state": {"method": "r²SCAN", "program": "dft", "energy_above_hull_meV_per_atom": 85}, "notes_on_the_results": {"notes": ["By their coarse meshes of k-points, the list's energies can be several meV off.", "Spins are opposed in half of the Co–Co pairs at 4.32 Å and in all at 6.11 Å. The spins form alternating (111) layers, 3.5 Å apart.", "This is the lowest state found from nine collinear starts. The list's distances and energies, per Co, are from rougher runs with fewer k-points, on the structure relaxed from parallel spins. With the two compared states relaxed and with the full k-points, this state lies 34 meV per Co below the state that parallel spins led to. Some spins of a parallel start turned over by themselves, so there is no relaxed parallel state to compare with. The list leaves out further states, from −1.3 up.", "In its magnetic order, a distortion strains the crystal by up to 0.3% and shifts atoms by up to 0.01 Å, which is averaged out in the structure that is given.", "Calculated moments can open a gap as narrow as this crystal's in one that is really a metal, as r²SCAN's do in TaSe₂, though a real gap may also be wider."]}}